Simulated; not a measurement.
{"formula": "Ag2InSiTe4", "space_group": "Fmm2", "property": "orbital make-up of the electronic states", "method": {"name": "r²SCAN+rVV10, with Löwdin's projections of the states", "program": "our DFT code", "known_error": "In our tests on 61 crystals, our DFT code and VASP agreed within 0.05 eV on a centre and 1 point on a share nine times in ten, but another choice of orbitals often changes a share by 10 to 60% of itself, and typically moves a centre by 0.1 eV, or by 0.3 for an early metal's d and 0.7 for a metal's p."}, "notes": ["Our DFT code projects the states on free atoms' orbitals, made orthogonal by Löwdin's method, and our own script averages over energy, so counts and shares are approximate.", "A shell's centre is the mean energy of the middle 80% of its filled states, over all its element's atoms, and its marks are the means around their 10% and 90% points. Its count includes its share of the bonds, so a formally empty shell has one too.", "Densities of states are of both spins, and are converged to about 5%, except beside narrow peaks and in dips. Those at the Fermi level are averaged over about 0.1 eV, so beside a steep edge they take in its tail.", "The rest of the states lies in shells that aren't named, such as most elements' outer s, or in no orbital, as between the atoms. Most metals' empty p shells aren't projected on, so their neighbours' counts and shares take in part of that weight.", "These states are calculated without spin–orbit coupling, which would split In 5p and Te 5p."], "structure": {"cell": {"a": 8.727, "b": 9.669, "c": 11.945}, "sites": [["Ag", "8b", 0.25, 0.25, 0], ["In", "4a", 0, 0, 0.2359], ["Si", "4a", 0, 0, 0.759], ["Te", "8c", 0, 0.2199, 0.6432], ["Te", "8d", 0.2317, 0, 0.8893]], "relaxed_in": "r²SCAN+rVV10", "starting_structure": "a calculated one from the Alexandria database"}, "values": {"filled_shells": {"Ag 4d": {"electrons_per_atom": 9.9, "centre_eV": -4.55, "lower_mark_eV": -5.3, "upper_mark_eV": -2.9}, "In 5s": {"electrons_per_atom": 1.4, "centre_eV": -5.21, "lower_mark_eV": -9.1, "upper_mark_eV": -0.6}, "In 5p": {"electrons_per_atom": 1.6, "centre_eV": null, "lower_mark_eV": null, "upper_mark_eV": -1.3}, "Si 3p": {"electrons_per_atom": 2.5, "centre_eV": null, "lower_mark_eV": null, "upper_mark_eV": -2.4}, "Te 5s": {"electrons_per_atom": 1.8, "centre_eV": -11.92, "lower_mark_eV": -13.1, "upper_mark_eV": -7.2}, "Te 5p": {"electrons_per_atom": 4.4, "centre_eV": -3.38, "lower_mark_eV": -6.1, "upper_mark_eV": -1.2}}, "states_at_the_fermi_level_per_eV_per_atom": 0.19, "mean_states_per_eV_per_atom_in_ranges_from_the_fermi_level": {"−1.5 to 0 eV": 0.34, "−0.3 to 0 eV": 0.19, "0 to 0.3 eV": 0.17, "0 to 1.5 eV": 0.24}, "shares_at_the_fermi_level_percent": {"Te 5p": 43, "In 5s": 22, "In 5p": 11, "Si 3p": 8, "Te 5s": 5, "Ag 4d": 3, "the rest": 8}, "states_at_the_fermi_level_per_eV_per_atom_of_its_element": {"Ag 4d": 0.023, "In 5s": 0.33, "In 5p": 0.17, "Si 3p": 0.12, "Te 5s": 0.019, "Te 5p": 0.16}}, "ground_state": {"method": "r²SCAN+rVV10", "program": "our DFT code", "energy_above_hull_meV_per_atom": 106, "magnetic_order": "none"}, "notes_on_the_results": {"notes": ["Part of In 5p lies far down, among the s bands, which pull its lower mark down to −12.2 eV, and can pull its centre too, which comes out at −4.74 eV, so neither is given as a value.", "Part of Si 3p lies far down, among the s bands, which pull its lower mark down to −12.0 eV, and can pull its centre too, which comes out at −5.59 eV, so neither is given as a value.", "Energies are from the Fermi level, and states are counted down to −12 eV, or −17 for In 5s, In 5p, Si 3p, Te 5s and Te 5p. A shell may have gaps between its marks, so its centre is a mean and needn't be a level. Weight in a distant band can pull a mark far out, and the centre too.", "Within 1.5 eV of the Fermi level the density of states, per eV and atom and averaged over about 0.1 eV, is highest (0.74) at the lower end of that range. Within 1.5 eV of the Fermi level it is lowest (0.11) at −0.65 eV."]}, "run_times": {"this_property": ["Our DFT code, r²SCAN+rVV10 single point with density of states (8 atoms, 6×6×6 k-mesh, 12×12×12 k-mesh for the density of states): 48 s on 16 vCPUs (AMD EPYC)."]}}